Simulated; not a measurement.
{"formula": "FeSi2", "space_group": "Cmce", "property": "the elastic constants, and the bulk, shear and Young's moduli, in a hybrid", "method": {"name": "small strains in a hybrid, starting from the crystal as relaxed in r²SCANh", "program": "dft", "run_in": "r²SCANh", "as_run": ["The DFT code strained the relaxed crystal in r²SCANh. Its stresses are corrected for a coarse k-mesh by runs of r²SCAN."], "in_general": "The crystal is strained slightly along each independent direction, in the hybrid that relaxed it and its own magnetic order. Each cell's atoms are relaxed on a coarse k-mesh, and r²SCAN's change of stress on a fine one corrects for that, except in a magnetic or correlated insulator, or where a strain nearly closes r²SCAN's gap. The moduli are Hill's means at 0 K. The DFT code relaxes the crystal and each strained cell's atoms, and gives the stresses. Our own scripts combine them and fit the constants."}, "notes": ["The DFT code strained the relaxed crystal in r²SCANh. Its stresses are corrected for a coarse k-mesh by runs of r²SCAN."], "values": {"bulk_modulus_in_GPa": 206, "shear_modulus_in_GPa": 156, "Young's_modulus_in_GPa": 373}, "structure": {"cell": {"a": 9.781, "b": 7.665, "c": 7.725}, "sites": [["Fe", "8d", 0.2165, 0, 0], ["Fe", "8f", 0, 0.1932, 0.1868], ["Si", "16g", 0.1268, 0.0441, 0.7271], ["Si", "16g", 0.1283, 0.2267, 0.4503]], "relaxed_in": "r²SCANh", "starting_structure": "a measured one from the Crystallography Open Database"}, "notes_on_the_results": {"notes": ["Elastic constants in GPa (atoms relaxed under strains of about 1%, x along a and y in the plane of a and b): C₁₁ = 387, C₁₂ = 103, C₁₃ = 78.4, C₂₂ = 439, C₂₃ = 122, C₃₃ = 430, C₄₄ = 165, C₅₅ = 147, C₆₆ = 151.", "A polycrystal, by Hill's mean: bulk modulus 206 GPa, shear modulus 156 GPa, Young's modulus 373 GPa, Poisson's ratio 0.20.", "Held at r²SCANh's lattice and not its own, and with its atoms relaxed, r²SCAN gives a bulk modulus of 208 GPa and a shear modulus of 152 GPa."]}, "run_times": {"this_calculation": ["r²SCAN relaxation in a fixed cell for the elastic constants, 7 runs (24 atoms, 192 k-points, 4 steps): 23 s to 2.6 min each on 16 vCPUs, summing to 6.0 min.", "r²SCANh relaxation in a fixed cell for the elastic constants, 6 runs (24 atoms, 32 k-points): from 33 s to 2.3 min (both of those: 3 steps) on 16 vCPUs (AMD EPYC), summing to 5.7 min.", "r²SCAN single point for the elastic constants, 6 runs (24 atoms, 32 k-points): 16 to 18 s each on 4 vCPUs (AMD EPYC), summing to 1.7 min.", "r²SCAN single point for the elastic constants, 6 runs (24 atoms, 192 k-points): 8 to 54 s each on 16 vCPUs, summing to 1.9 min.", "Together these used 3.8 vCPU-hours."]}}